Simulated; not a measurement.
{"formula": "WCo6Al5", "space_group": "Cmmm", "property": "magnetic moments under pressure", "method": {"name": "r²SCAN, from cells of slightly less and more volume with the shape and atoms relaxed, at 0 K", "program": "dft", "known_error": "In our tests of r²SCAN on three strongly magnetic metals, the net moment's fall with pressure was within 12% of the measured one in two of them, but three times too small in YFe₂, and in 29 crystals whose d ln m/d ln V was 1 or more, another meta-GGA found no magnetic order in half, and typically differed by a factor of two in the rest."}, "notes": ["The values leave out spin–orbit coupling.", "The remaining notes are on the crystal's structure and ground state.", "r²SCAN puts the magnetic metals Cr, Fe and Co too low in energy beside many of their compounds, so one that has been made can seem unstable, most of all where that element is among its competing phases.", "r²SCAN can give a metal moments that are too large, or that the real one lacks, and can choose the wrong order."], "caution": "The crystal's structure or ground state is in some doubt; see the notes after the results.", "values": {"log_moment_slope_with_log_volume": 1.95, "hydrostatic_bulk_modulus_GPa": 189}, "structure": {"cell": {"a": 4.093, "b": 12.268, "c": 5.687}, "sites": [["W", "2a", 0, 0, 0], ["Co", "4l", 0, 0.5, 0.244], ["Co", "8n", 0, 0.1658, 0.2489], ["Al", "2d", 0, 0, 0.5], ["Al", "4i", 0, 0.3306, 0], ["Al", "4j", 0, 0.3334, 0.5]], "relaxed_in": "r²SCAN", "starting_structure": "a calculated one from the Alexandria database"}, "ground_state": {"method": "r²SCAN", "program": "dft", "energy_above_hull_meV_per_atom": 25, "magnetic_order": "antiferromagnetic", "kind_of_order_is_decided_in_this_method": false}, "notes_on_the_results": {"notes": ["With 2% less and more volume (steps of 0.02 in ln V), and the shape and atoms relaxed, in the same magnetic order, the pressure changes by +3.96 and −3.60 GPa, which is a bulk modulus of 189 GPa. Each 1% of volume changes a by 0.32%, b by 0.33% and c by 0.35%.", "The integral of the spin density's size, which is 0.55 μB per atom, changes by −3.83% when squeezed and by +3.96% when stretched, so d ln m/d ln V is 1.95.", "The remaining notes are on the crystal's structure and ground state.", "The magnetic order is undecided, since the lowest states are too close to rank with confidence."]}, "run_times": {"this_property": ["r²SCAN relaxation in a fixed cell, 8 runs (24 atoms, 288 k-points, spin-polarised): from 39 s (1 step) to 2.7 min (3 steps) on 16 vCPUs, summing to 14 min."]}}